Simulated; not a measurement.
{"formula": "Gd5Sn3O", "space_group": "I4/mcm", "property": "Mössbauer parameters", "of": {"nucleus": "119Sn"}, "method": {"name": "r²SCAN", "program": "dft", "known_error": "In our tests its isomer shifts missed 27 measured ones by 0.12 mm/s on average, and its splittings were typically a quarter off, and too large for tin(II)."}, "notes": ["The parameters are for atoms at rest. Velocities are for the γ ray of 23.87 keV. The splitting has the sign of eQVzz, for the excited level's tabulated quadrupole moment Q of −132 mb (Stone, IAEA, INDC(NDS)-0833, 2021). A site's number counts its element's sites in the structure's order.", "The hyperfine field rests on the calculated magnetic order, leaves out its orbital and dipolar parts, and isn't given as a value. At Sb in Pd₂MnSb it was 15% too large (Phys. Rev. C 13, OSTI 7362589).", "The isomer shift is against CaSnO₃ or SnO₂, from the density at the nucleus by a straight line that is fitted to the measured shifts of 27 sites. How well it ranks similar crystals hasn't been tested.", "Spin–orbit coupling is left out, which can move the gradients at and beside Gd and Sn. In our tests it moved some heavy elements' by next to nothing, and Bi's in Bi₂Se₃ by over half.", "The gradients are those of the magnetic state, whose order, uneven filling of the orbitals or slight distortion can give a site a gradient or an asymmetry that the structure's symmetry forbids.", "The remaining notes are on the crystal's structure and ground state.", "r²SCAN can choose the wrong magnetic order in a metal."], "values": {"sites": {"Sn1": {"isomer_shift_mm_per_s": 1.69, "quadrupole_splitting_mm_per_s": -0.25, "Vzz_1e21_V_per_m2": 2.99, "asymmetry": 0, "Vzz_axis": "along c (towards a neighbouring Gd)", "contact_hyperfine_field_T": null}, "Sn2": {"isomer_shift_mm_per_s": 1.85, "quadrupole_splitting_mm_per_s": -1.83, "Vzz_1e21_V_per_m2": 22.1, "asymmetry": 0.07, "Vzz_axis": "at right angles to c (towards a neighbouring Sn)", "contact_hyperfine_field_T": null}}, "mean_isomer_shift_mm_per_s": 1.8}, "structure": {"cell": {"a": 8.144, "c": 14.338}, "sites": [["Gd", "4c", 0, 0, 0], ["Gd", "16l", 0.1558, 0.6558, 0.1532], ["Sn", "4a", 0, 0, 0.25], ["Sn", "8h", 0.3669, 0.8669, 0], ["O", "4b", 0, 0.5, 0.25]], "relaxed_in": "r²SCAN", "starting_structure": "a guess, made by putting other elements into another crystal's structure, and relaxing or resizing it with learned potentials"}, "ground_state": {"method": "r²SCAN", "program": "dft", "energy_above_hull_meV_per_atom": 0, "magnetic_order": "ferromagnetic"}, "notes_on_the_results": {"notes": ["At Sn1 the calculation gives a contact hyperfine field of −43.9 T, counted as positive along the crystal's net spin moment.", "At Sn2 the calculation gives a contact hyperfine field of −39.1 T, counted as positive along the crystal's net spin moment.", "By Löwdin's projections, Sn1's valence shell holds 1.37 s and 3.32 p electrons, of which the p orbital along the axis of Vzz holds 1.10 electrons, and the two across it 1.11 each on average; Sn2's valence shell holds 1.34 s and 3.15 p electrons, of which the p orbital along the axis of Vzz holds 0.85 electrons, and the two across it 1.15 each on average. These counts move charge from anions to cations, so they compare only between sites with like neighbours, and to about 0.03 electron. In our tests such counts followed large changes of a gradient, but not always those of about 10%. In a few test crystals an s electron was worth about +3.6 mm/s of shift, and a p electron −0.4."]}, "run_times": {"this_property": ["r²SCAN single point with electric field gradients, 2 runs (18 atoms, spin-polarised): 67 s (200 k-points) and 2.3 min (432 k-points) on 16 vCPUs (AMD EPYC).", "r²SCAN single point (18 atoms, 200 k-points, spin-polarised): 81 s on 16 vCPUs (AMD EPYC).", "Together these used 77 vCPU-minutes."]}}